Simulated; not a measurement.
{"formula": "MoNi6Pt", "space_group": "Fmmm", "property": "relaxed structure and formation energy", "method": {"name": "r²SCAN", "program": "dft", "known_error": "On alloys and other crystals with few anions or none in our tests, it missed measured formation enthalpies by 0.05 eV per atom and volumes by 1.5% on average. Its competing phases and elements may have used any of our builds. Put on one zero, their energies agreed within 0.13 meV per atom in nine of ten, but about one magnetic run in fifty ended in another state."}, "notes": ["A learned potential took the relaxation's first steps, and DFT finished it. No distortion of lower symmetry was looked for, except any that an order of spins or orbitals brings, so the crystal may be unstable against one.", "The values with spin–orbit coupling rest on a further run, with no atom moved. All the others leave it out.", "The hull is built from a list of measured and predicted phases of these elements, in the same method. Most of those were relaxed by a learned potential and then loosely by DFT, which in a few left the potential's cell as it was.", "In our tests the cohesive energies of 22 transition metals missed by 0.4 eV per atom on average, and a compound carries its elements' errors in proportion.", "The states at the Fermi level are averaged over about 0.1 eV.", "A label such as Ni1 counts that element's sites, in the structure's order.", "The formation energy is relative to bcc Mo, ferromagnetic fcc Ni and fcc Pt.", "Our list of phases has no other structure of this formula, so none was compared."], "values": {"formation_energy_eV_per_atom": -0.005, "energy_above_hull_meV_per_atom": 91, "cohesive_energy_eV_per_atom": 4.91, "band_gap_eV": 0.0, "states_at_fermi_level_per_eV_per_atom": 0.85, "unenhanced_sommerfeld_coefficient_mJ_per_K2_per_mol_of_atoms": 2.0, "density_g_per_cm3": 11.44, "volume_Å3_per_atom": 11.67, "magnetic_order": "none", "formation_energy_with_spin_orbit_eV_per_atom": -0.007, "band_gap_with_spin_orbit_eV": 0.0, "states_at_fermi_level_with_spin_orbit_per_eV_per_atom": 0.86, "dimensions_of_bonding": 3, "is_polar": false, "nearest_neighbours_Å": {"Ni–Ni": 2.44, "Mo–Ni": 2.51, "Ni–Pt": 2.56}, "neighbours": {"Mo": "10 Ni (2 at 2.51 and 8 at 2.56 Å) and 2 Pt at 2.61 Å [cuboctahedron]", "Ni1": "10 Ni (4 at 2.49, 4 at 2.52 and 2 at 2.61 Å), 1 Mo at 2.51 Å and 1 Pt at 2.57 Å [cuboctahedron]", "Ni2": "8 Ni at 2.44 to 2.65 Å, 2 Mo at 2.56 Å and 2 Pt at 2.56 Å [cuboctahedron]", "Pt": "10 Ni (8 at 2.56 and 2 at 2.57 Å) and 2 Mo at 2.61 Å [cuboctahedron]"}, "lowest_mixture_of_other_formulas": [{"formula": "MoNi2Pt", "space_group": "Pnma", "share_of_atoms": 0.5, "formation_energy_eV_per_atom": -0.192, "structure_is_by_analogy": true}, {"formula": "Ni", "share_of_atoms": 0.5}], "energy_above_that_mixture_meV_per_atom": 91}, "structure": {"cell": {"a": 5.212, "b": 7.047, "c": 10.167}, "sites": [["Mo", "4a", 0, 0, 0], ["Ni", "8i", 0, 0, 0.2468], ["Ni", "16j", 0.25, 0.25, 0.1301], ["Pt", "4b", 0, 0, 0.5]], "relaxed_in": "r²SCAN", "before_relaxation": {"source": "a calculated one from the Alexandria database", "space_group": "Fmmm", "cell": {"a": 5.273, "b": 7.14, "c": 10.263}, "sites": [["Mo", "4a", 0, 0, 0], ["Ni", "8i", 0, 0, 0.2466], ["Ni", "16j", 0.25, 0.25, 0.1296], ["Pt", "4b", 0, 0, 0.5]]}}, "notes_on_the_results": {"notes": ["No lower state came from starting with parallel or opposed spins."]}, "run_times": {"relaxation_and_ground_state": ["The learned potential PET-OMat, first guess at the structure, which DFT may not use (8 atoms): 9 s on 4 vCPUs (AMD EPYC).", "r²SCAN single point, 15 runs (8 atoms): from 11 s (384 k-points, light settings) to 41 s (384 k-points, spin-polarised, light settings) on 4 vCPUs (Intel Xeon), summing to 7.4 min.", "r²SCAN single point, 9 runs (16 atoms, spin-polarised): from 7 s to 48 s (both of those: 192 k-points, light settings) on 16 vCPUs, summing to 3.6 min.", "r²SCAN relaxation, 2 runs: 8 s (8 atoms, 384 k-points, 6 steps) and 46 s (16 atoms, 512 k-points, spin-polarised, 5 steps) on 16 vCPUs (AMD EPYC).", "r²SCAN single point with band energies (8 atoms, 480 k-points, bands at 408 k-points): 18 s on 16 vCPUs (Intel Xeon).", "r²SCAN single point with density of states (8 atoms, 180 k-points, 1,440-point k-mesh for the density of states): 25 s on 4 vCPUs (Intel Xeon).", "r²SCAN+SOC single point with density of states (8 atoms, 180 k-points, 1,440-point k-mesh for the density of states): 31 s on 16 vCPUs (Intel Xeon).", "Together these used 2.0 vCPU-hours."]}}